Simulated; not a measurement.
{"material": "P6₃/mmc Ti₂AlN(0001) on Fm-3m HoAs(100)", "family": "joints between two conductors", "design": {"substrate": "HoAs", "film": "Ti2AlN", "fit": 1}, "method": "One abrupt interface between two stoichiometric slabs in vacuum, at 0 K, with the film strained to the substrate. Indices are on the axes of each space group's standard setting. Each crystal was relaxed beforehand in r²SCAN+rVV10 in VASP. The learned potential PET-MAD ranked its faces and endings, and with D3 chose the arrangement, and but for magnetic metals and some other magnets set the film's thinning and inner displacements and each slab's far face, which DFT holds as they are. r²SCAN+rVV10 in our DFT code (PAW, 480 eV, dipole correction) relaxed up to 6 Å on each side of the interface, and the same atoms of each slab alone, for up to three pairs of endings. The values are those of the pair with the highest work of separation less the cost of its two cuts, which is the potential's less what the bare slabs gain in DFT.", "check_against_measurements": {"summary": "The works were compared with published values for 30 pairs. The 6 pairs of solid elements, whose values rest on estimated surface energies, were 0.27 J/m² off (root mean square), but the 24 of a metal on a carbide, nitride or boride, mostly measured as liquid drops and then raised by 28% (the median by which the solid metals' calculated surface energies exceed their liquids' measured surface tensions), were 1.3 J/m² too high on average, and their differences hardly beat predicting none (1.15 against 1.26 J/m²). The work functions of 41 faces, nearly all of elements, were 0.31 eV off, and 0.11 eV too low on average. Works between other compounds, and the distance, are unchecked. About a fifth of the library was added after this comparison: most of its magnets, ordered alloys and semimetals, every crystal of over 24 atoms, and those with Pr, Nd or a noble gas.", "properties": {"work of separation": {"bar": "missed, with an error in a change of 1.18 J/m², against a bar of 0.45 and 1.44 for predicting no change", "least_change_taken_as_resolved": "1.45 J/m²"}, "contact potential": {"bar": "missed, with an error in a change of 0.41 eV, against a bar of 0.30 and 0.82 for predicting no change", "least_change_taken_as_resolved": "0.45 eV"}}}, "known_limit": "Where our DFT code holds a lanthanide's 4f shell in the core, it uses pslibrary's PAW files with an added f projector. That projector was set by agreement with VASP, so a repeat in VASP isn't wholly independent.", "warnings": ["The 4f electrons of Ho are held in the core, as for a trivalent atom, by pslibrary's PAW files with an added f projector that was set by agreement with VASP.", "Nothing tests how far the two crystals would react in time, or whether this interface could be grown. Other faces, endings or oxygen contents can give very different values."], "caution": "Some of these results are doubtful; see the notes after them.", "substrate": {"formula": "HoAs", "space_group": "Fm-3m", "lattice_lengths_A": [5.763, 5.763, 5.763], "face": "(100)", "cells_in_the_ending": 1, "outer_planes_before_relaxing": "HoAs, HoAs at 2.9 Å", "on_the_relaxed_bare_face": "each element's outermost atom lies at a depth of 0.0 Å for As and 0.2 Å for Ho", "bare_work_function_eV": 4.03}, "film": {"formula": "Ti2AlN", "space_group": "P6_3/mmc", "lattice_lengths_A": [2.975, 2.975, 13.605], "face": "(0001)", "cells_in_the_ending": 1, "outer_planes_before_relaxing": "Ti, N at 1.2 Å, Ti at 2.3 Å", "on_the_relaxed_bare_face": "each element's outermost atom lies at a depth of 0.0 Å for Ti, 1.1 Å for N and 4.5 Å for Al", "note": "The lattice lengths are the unstrained crystal's, and the bare levels the strained film's.", "bare_work_function_eV": 4.89}, "fit": "15 cells of Ti₂AlN(0001) on 7 of HoAs(100), with [1-210] along [01-3], in 116.3 Å² and 176 atoms; the film is strained by +2.5% and −1.4% in the plane and −0.2% along its normal", "values": {"work_of_separation_J_per_m2": 2.59, "shortest_distance_across_A": 2.56, "contact_potential_eV": 0.85}, "standard_errors": {}, "definitions": {"work_of_separation_J_per_m2": "The energy to part the interface into two relaxed slabs, with the film still strained.", "shortest_distance_across_A": "The shortest distance between an atom of the substrate and one of the film.", "contact_potential_eV": "The film's work function less the substrate's, on the bare faces that join."}, "search": ["the learned potential PET-MAD, with D3's dispersion, relaxed 32 placings of 2 pairs of endings, and has a work of separation of 2.92 J/m² for this one", "HoAs ends, before relaxing and in one cell of its face, in HoAs, HoAs at 2.9 Å", "Ti₂AlN ends, before relaxing and in one cell of its face, in Ti, N at 1.2 Å, Ti at 2.3 Å", "the potential has no spin, and was given Y in place of Ho"], "other_endings": [], "bonding": "shortest distance across 2.56 Å (Ti–As, the film's atom first); contacts within 1.17 times their covalent radii and 0.7 Å of both atoms' shortest: Ti–As 16.3 per nm² at 2.56–3.17 Å, Ti–Ho 10.3 per nm² at 2.98–3.60 Å", "structure": {"cell_A": [[4.075, 8.151, 0.0], [-12.226, 4.075, 0.0], [0.0, 0.0, 35.84]], "symbols": "Ho As Ho As Ho As Ho As Ho As Ho As Ho As Ho As Ho As Ho As Ho As Ho As Ho As Ho As Ho As Ho As Ho As Ho As Ho As Ho As Ho As Ho As Ho As Ho As Ho As Ho As Ho As Ho As Al Ti N Ti Al Ti N Ti Al Ti N Ti Al Ti N Ti Al Ti N Ti Al Ti N Ti Al Ti N Ti Al Ti N Ti Al Ti N Ti Al Ti N Ti Al Ti N Ti Al Ti N Ti Al Ti N Ti Al Ti N Ti Al Ti N Ti Al Ti N Ti Al Ti N Ti Al Ti N Ti Al Ti N Ti Al Ti N Ti Al Ti N Ti Al Ti N Ti Al Ti N Ti Al Ti N Ti Al Ti N Ti Al Ti N Ti Al Ti N Ti Al Ti N Ti Al Ti N Ti Al Ti N Ti", "substrate_atoms": 56, "positions_from_the_learned_potential_A": [[-6.12, 6.12, 6.75], [-8.15, 4.08, 6.61], [-8.15, 4.08, 9.56], [-6.12, 6.12, 9.59], [-6.12, 6.07, 12.46], [-8.18, 4.07, 12.44], [-8.25, 3.92, 15.23], [-6.16, 5.81, 15.89], [-6.12, 10.19, 6.75], [-8.15, 8.16, 6.61], [-8.15, 8.15, 9.56], [-6.12, 10.19, 9.59], [-6.13, 10.17, 12.46], [-8.15, 8.13, 12.47], [-8.16, 7.96, 15.26], [-6.29, 10.19, 15.79], [-2.04, 6.12, 6.75], [-4.08, 4.08, 6.61], [-4.08, 4.08, 9.56], [-2.04, 6.12, 9.59], [-2.03, 6.16, 12.49], [-4.05, 4.1, 12.45], [-3.99, 4.02, 15.25], [-2.01, 6.34, 15.82], [-6.12, 2.04, 6.75], [-4.08, 8.16, 6.61], [-4.08, 8.15, 9.56], [-6.12, 2.04, 9.59], [-2.04, 10.19, 12.47], [-4.11, 8.13, 12.46], [-4.16, 8.2, 15.26], [-2.03, 10.18, 15.25], [-10.19, 6.12, 6.75], [-0.0, 0.01, 6.61], [-0.0, 0.0, 9.56], [-10.19, 6.12, 9.59], [-10.2, 6.12, 12.48], [0.0, 0.0, 12.4], [-0.0, 0.03, 15.15], [-10.3, 6.07, 15.74], [2.04, 6.12, 6.75], [-0.0, 4.08, 6.61], [-0.0, 4.08, 9.56], [2.04, 6.12, 9.59], [2.06, 6.12, 12.47], [0.01, 4.11, 12.46], [0.05, 4.26, 15.26], [2.2, 6.17, 15.82], [-2.04, 2.04, 6.75], [-0.0, 8.16, 6.61], [-0.0, 8.15, 9.56], [-2.04, 2.04, 9.59], [-2.01, 2.07, 12.48], [0.04, 8.17, 12.45], [0.11, 8.29, 15.24], [-1.87, 2.09, 15.72], [1.32, 3.56, 29.23], [-9.35, 6.92, 27.01], [-9.44, 8.64, 25.84], [1.34, 3.57, 24.69], [-9.33, 6.92, 22.48], [1.34, 3.55, 20.28], [-9.44, 8.66, 19.13], [-9.35, 6.95, 18.01], [-1.67, 3.28, 29.23], [-0.11, 2.57, 27.01], [-0.2, 4.29, 25.84], [-1.64, 3.3, 24.69], [-0.09, 2.58, 22.48], [-1.65, 3.26, 20.27], [-0.21, 4.25, 19.17], [-0.1, 2.53, 17.88], [-6.29, 5.46, 29.23], [-4.73, 4.74, 27.01], [-4.82, 6.47, 25.84], [-6.26, 5.47, 24.69], [-4.71, 4.75, 22.48], [-6.26, 5.5, 20.3], [-4.81, 6.49, 19.15], [-4.75, 4.76, 18.07], [-9.28, 5.19, 29.23], [-7.72, 4.47, 27.01], [-7.81, 6.19, 25.84], [-9.25, 5.2, 24.69], [-7.7, 4.48, 22.48], [-9.25, 5.21, 20.27], [-7.8, 6.24, 19.14], [-7.67, 4.53, 18.07], [-0.04, 0.84, 29.23], [-10.71, 4.2, 27.01], [-10.8, 5.92, 25.84], [-0.01, 0.85, 24.69], [-10.69, 4.21, 22.48], [-0.01, 0.85, 20.22], [-10.8, 5.91, 19.1], [-10.65, 4.21, 17.87], [1.05, 8.72, 29.23], [2.6, 8.0, 27.01], [-1.56, 1.58, 25.84], [1.07, 8.73, 24.69], [2.63, 8.01, 22.48], [1.08, 8.72, 20.27], [-1.57, 1.57, 19.08], [2.55, 8.01, 17.89], [-4.66, 3.01, 29.23], [-3.1, 2.3, 27.01], [-3.19, 4.02, 25.84], [-4.63, 3.02, 24.69], [-3.08, 2.3, 22.48], [-4.65, 3.0, 20.27], [-3.2, 4.0, 19.17], [-3.17, 2.28, 17.99], [-7.65, 2.74, 29.23], [-2.01, 10.18, 27.01], [-6.18, 3.75, 25.84], [-7.62, 2.75, 24.69], [-6.07, 2.03, 22.48], [-7.6, 2.75, 20.27], [-6.17, 3.74, 19.12], [-2.01, 10.16, 17.81], [-6.56, 10.62, 29.23], [-5.0, 9.9, 27.01], [-9.17, 3.48, 25.84], [-6.54, 10.63, 24.69], [-4.98, 9.91, 22.48], [-6.53, 10.66, 20.24], [-9.14, 3.5, 19.13], [-4.94, 9.92, 17.99], [2.68, 6.27, 29.23], [-7.99, 9.63, 27.01], [-8.08, 11.36, 25.84], [2.7, 6.28, 24.69], [-7.97, 9.64, 22.48], [2.71, 6.3, 20.25], [-8.09, 11.38, 19.07], [-8.02, 9.7, 17.88], [-0.31, 6.0, 29.23], [1.25, 5.29, 27.01], [1.16, 7.01, 25.84], [-0.29, 6.01, 24.69], [1.27, 5.29, 22.48], [-0.29, 5.98, 20.31], [1.14, 7.0, 19.12], [1.22, 5.26, 18.04], [-1.94, 8.45, 29.23], [-0.38, 7.73, 27.01], [-0.47, 9.45, 25.84], [-1.92, 8.46, 24.69], [-0.36, 7.74, 22.48], [-1.92, 8.46, 20.29], [-0.49, 9.43, 19.14], [-0.45, 7.68, 18.09], [-4.93, 8.17, 29.23], [-3.37, 7.46, 27.01], [-3.46, 9.18, 25.84], [-4.9, 8.19, 24.69], [-3.35, 7.47, 22.48], [-4.91, 8.21, 20.29], [-3.44, 9.18, 19.15], [-3.35, 7.44, 18.06], [-7.92, 7.9, 29.23], [-6.36, 7.19, 27.01], [-6.45, 8.91, 25.84], [-7.89, 7.92, 24.69], [-6.34, 7.19, 22.48], [-7.89, 7.95, 20.27], [-6.45, 8.97, 19.1], [-6.34, 7.27, 18.0], [-3.3, 5.73, 29.23], [-1.74, 5.01, 27.01], [-1.83, 6.74, 25.84], [-3.27, 5.74, 24.69], [-1.72, 5.02, 22.48], [-3.28, 5.73, 20.3], [-1.84, 6.69, 19.19], [-1.75, 4.96, 18.01]], "relaxed_positions_A": [[-6.12, 6.12, 6.75], [-8.15, 4.08, 6.61], [-8.15, 4.08, 9.56], [-6.12, 6.12, 9.59], [-6.12, 6.08, 12.41], [-8.18, 4.06, 12.42], [-8.25, 3.9, 15.19], [-6.17, 5.84, 15.84], [-6.12, 10.19, 6.75], [-8.15, 8.16, 6.61], [-8.15, 8.15, 9.56], [-6.12, 10.19, 9.59], [-6.13, 10.17, 12.4], [-8.14, 8.13, 12.43], [-8.14, 7.97, 15.2], [-6.29, 10.18, 15.72], [-2.04, 6.12, 6.75], [-4.08, 4.08, 6.61], [-4.08, 4.08, 9.56], [-2.04, 6.12, 9.59], [-2.02, 6.15, 12.46], [-4.04, 4.1, 12.43], [-4.0, 4.02, 15.22], [-2.0, 6.32, 15.73], [-6.12, 2.04, 6.75], [-4.08, 8.16, 6.61], [-4.08, 8.15, 9.56], [-6.12, 2.04, 9.59], [-2.03, 10.19, 12.45], [-4.11, 8.13, 12.44], [-4.14, 8.21, 15.22], [-2.03, 10.18, 15.22], [-10.19, 6.12, 6.75], [-0.0, 0.01, 6.61], [-0.0, 0.0, 9.56], [-10.19, 6.12, 9.59], [-10.19, 6.12, 12.46], [0.01, 0.0, 12.39], [0.0, 0.04, 15.11], [-10.29, 6.08, 15.65], [2.04, 6.12, 6.75], [-0.0, 4.08, 6.61], [-0.0, 4.08, 9.56], [2.04, 6.12, 9.59], [2.05, 6.12, 12.42], [0.01, 4.11, 12.43], [0.04, 4.26, 15.21], [2.22, 6.15, 15.76], [-2.04, 2.04, 6.75], [-0.0, 8.16, 6.61], [-0.0, 8.15, 9.56], [-2.04, 2.04, 9.59], [-2.01, 2.07, 12.43], [0.05, 8.17, 12.42], [0.11, 8.3, 15.19], [-1.88, 2.09, 15.63], [1.32, 3.56, 29.23], [-9.35, 6.92, 27.01], [-9.44, 8.64, 25.84], [1.35, 3.57, 24.69], [-9.33, 6.93, 22.48], [1.33, 3.55, 20.24], [-9.45, 8.66, 19.07], [-9.35, 6.93, 17.95], [-1.67, 3.29, 29.23], [-0.11, 2.57, 27.01], [-0.2, 4.3, 25.84], [-1.64, 3.3, 24.69], [-0.09, 2.58, 22.48], [-1.65, 3.26, 20.24], [-0.22, 4.25, 19.12], [-0.1, 2.53, 17.84], [-6.29, 5.46, 29.23], [-4.73, 4.75, 27.01], [-4.82, 6.47, 25.84], [-6.26, 5.48, 24.69], [-4.71, 4.75, 22.48], [-6.28, 5.5, 20.29], [-4.83, 6.5, 19.13], [-4.76, 4.77, 18.04], [-9.28, 5.19, 29.23], [-7.72, 4.48, 27.01], [-7.81, 6.2, 25.84], [-9.25, 5.2, 24.69], [-7.7, 4.48, 22.48], [-9.27, 5.21, 20.25], [-7.8, 6.25, 19.11], [-7.67, 4.54, 18.04], [-0.04, 0.84, 29.23], [-10.71, 4.2, 27.01], [-10.79, 5.93, 25.84], [-0.01, 0.86, 24.69], [-10.68, 4.21, 22.48], [-0.03, 0.85, 20.18], [-10.8, 5.91, 19.06], [-10.65, 4.21, 17.85], [1.05, 8.72, 29.23], [2.61, 8.01, 27.01], [-1.56, 1.58, 25.84], [1.07, 8.74, 24.69], [2.63, 8.01, 22.48], [1.07, 8.72, 20.24], [-1.58, 1.57, 19.04], [2.53, 8.01, 17.86], [-4.66, 3.02, 29.23], [-3.1, 2.3, 27.01], [-3.19, 4.03, 25.84], [-4.63, 3.03, 24.69], [-3.08, 2.31, 22.48], [-4.66, 3.0, 20.24], [-3.21, 4.0, 19.13], [-3.17, 2.28, 17.93], [-7.65, 2.74, 29.23], [-2.01, 10.18, 27.01], [-6.18, 3.75, 25.84], [-7.62, 2.76, 24.69], [-6.07, 2.04, 22.48], [-7.61, 2.75, 20.24], [-6.17, 3.75, 19.1], [-2.02, 10.18, 17.78], [-6.56, 10.62, 29.23], [-5.0, 9.91, 27.01], [-9.16, 3.48, 25.84], [-6.53, 10.64, 24.69], [-4.98, 9.92, 22.48], [-6.54, 10.66, 20.22], [-9.15, 3.5, 19.1], [-4.95, 9.93, 17.95], [2.68, 6.28, 29.23], [-7.99, 9.64, 27.01], [-8.08, 11.36, 25.84], [2.7, 6.29, 24.69], [-7.97, 9.64, 22.48], [2.7, 6.29, 20.24], [-8.09, 11.38, 19.04], [-8.02, 9.7, 17.84], [-0.31, 6.01, 29.23], [1.25, 5.29, 27.01], [1.16, 7.01, 25.84], [-0.28, 6.02, 24.69], [1.27, 5.3, 22.48], [-0.3, 5.98, 20.29], [1.14, 7.0, 19.1], [1.21, 5.27, 17.99], [-1.94, 8.45, 29.23], [-0.38, 7.74, 27.01], [-0.47, 9.46, 25.84], [-1.91, 8.46, 24.69], [-0.36, 7.74, 22.48], [-1.93, 8.47, 20.27], [-0.5, 9.44, 19.1], [-0.46, 7.68, 18.06], [-4.93, 8.18, 29.23], [-3.37, 7.46, 27.01], [-3.46, 9.19, 25.84], [-4.9, 8.19, 24.69], [-3.35, 7.47, 22.48], [-4.92, 8.22, 20.27], [-3.45, 9.18, 19.1], [-3.36, 7.44, 18.04], [-7.92, 7.91, 29.23], [-6.36, 7.19, 27.01], [-6.45, 8.92, 25.84], [-7.89, 7.92, 24.69], [-6.34, 7.2, 22.48], [-7.9, 7.96, 20.24], [-6.45, 8.97, 19.06], [-6.35, 7.26, 17.97], [-3.3, 5.73, 29.23], [-1.74, 5.02, 27.01], [-1.83, 6.74, 25.84], [-3.27, 5.75, 24.69], [-1.72, 5.03, 22.48], [-3.3, 5.73, 20.3], [-1.85, 6.68, 19.17], [-1.77, 4.98, 17.99]], "largest_force_eV_per_A": 0.016}, "notes_on_the_results": {"warnings": ["HoAs has few states at its Fermi level, which its faces, strain or doping can therefore move, and it's calculated without spin–orbit coupling."]}, "run_times": ["structure search with the learned potential PET-MAD and D3 (176 atoms): 154 s on 16 vCPUs (AMD EPYC).", "r²SCAN+rVV10 relaxation of a slab in our DFT code, 3 runs (56 to 176 atoms): 59 to 693 s each on 16 vCPUs (AMD EPYC, Intel Xeon).", "r²SCAN+rVV10 single point of a slab in our DFT code, 2 runs (120 to 176 atoms): 210 to 916 s each on 60 vCPUs (AMD EPYC, Intel Xeon).", "r²SCAN+rVV10 single point of a slab in our DFT code (56 atoms): 308 s on 16 vCPUs (Intel Xeon)."]}